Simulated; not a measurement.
{"formula": "Ca8Pt2Au3", "space_group": "Cmmm", "property": "Bader charges", "method": {"name": "r²SCAN, with Bader's analysis of the density", "program": "our DFT code", "known_error": "In our tests on over 100 crystals, our DFT code's and VASP's mean charges of an element differed by 0.01 e in the median, and by about 0.3 e at most, in perchlorates, where our DFT code's match a calculation with all the electrons."}, "notes": ["Sites are numbered by element in the order of the structure's list, and are given only where an element's atoms differ by 0.05 e or more.", "A Bader charge is not an oxidation state: in a salt it's usually smaller, and in an alloy it also counts how the atoms share the space.", "Our own script averages the atoms' charges, and gives any maximum of the density on a bond between two like atoms of a non-metal or metalloid to those atoms.", "Electrons between the atoms, as in an electride, count as an atom's unless the density has a maximum there.", "The values leave out spin–orbit coupling."], "values": {"mean_charges_e": {"Ca": 1.31, "Pt": -2.49, "Au": -1.83}, "charges_of_unlike_sites_e": {"Au1": -1.41, "Au2": -2.04}, "mean_basin_volumes_Å3": {"Ca": 16.1, "Pt": 50.1, "Au": 41.6}}, "structure": {"cell": {"a": 10.025, "b": 14.11, "c": 5.004}, "sites": [["Ca", "4i", 0, 0.1287, 0], ["Ca", "4i", 0, 0.3722, 0], ["Ca", "8q", 0.2488, 0.128, 0.5], ["Pt", "4j", 0, 0.2504, 0.5], ["Au", "2c", 0.5, 0, 0.5], ["Au", "4g", 0.2478, 0, 0]], "relaxed_in": "r²SCAN", "starting_structure": "a calculated one from the Alexandria database"}, "ground_state": {"method": "r²SCAN", "program": "our DFT code", "energy_above_hull_meV_per_atom": 56, "magnetic_order": "none"}, "run_times": {"this_property": ["Our DFT code, r²SCAN single point with Bader charges (13 atoms, 250 k-points): 15 s on 16 vCPUs (AMD EPYC)."]}}